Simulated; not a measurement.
{"formula": "TiO2", "space_group": "C2/m", "property": "point defect", "of": {"defect": "S on O's site", "site": ["O", "4i", 0.133, 0, 0.5036]}, "method": {"name": "HSE06 supercell at one k-point, with the atoms held where r²SCAN left them after a search in PBEsol, and corrected for its size", "program": "VASP 6.6.1, with our DFT code for the band gap and the permittivities, and pydefect 0.10.1 for the correction", "known_error": "This sort of defect wasn't checked systematically, but donors' levels deeper than 0.1 eV were 0.3 eV from measured ones on average, and anion vacancies' 0.5 eV."}, "notes": ["No charge more positive than +4 was calculated, though it may reach one, so a level may be missing. An electron that might trap itself beside it wasn't sought. Only the nearest neighbours are listed, so longer bonds may be left out.", "In such a compound of Ti, HSE06's gap may be too wide as well as too narrow, and the levels' depths err with it.", "The remaining notes are on the crystal's structure and ground state.", "In a wide-gap oxide of Ti, V, Nb, Ta, Mo or W, the gap in r²SCAN is typically 0 to 15% below the measured edge of absorption, by our tests."], "caution": "Some of these results are doubtful; see the notes after them.", "values": {"host_band_gap_eV": 4.38, "stable_charges": [4, 2, 0], "further_charges_may_be_stable": true, "transition_levels": [{"charges": "+4/+2", "above_valence_band_eV": 2.37, "below_conduction_band_eV": 2.01}, {"charges": "+2/0", "above_valence_band_eV": 2.77, "below_conduction_band_eV": 1.6}]}, "structure": {"cell": {"a": 12.187, "b": 3.733, "c": 6.561, "beta": 107.01}, "sites": [["Ti", "4i", 0.1007, 0, 0.2097], ["Ti", "4i", 0.1944, 0, 0.7827], ["O", "4i", 0.0583, 0, 0.8705], ["O", "4i", 0.133, 0, 0.5036], ["O", "4i", 0.264, 0, 0.1531], ["O", "4i", 0.3615, 0, 0.7942]], "relaxed_in": "r²SCAN", "starting_structure": "a calculated one from the Materials Project"}, "ground_state": {"method": "r²SCAN", "program": "our DFT code", "energy_above_hull_meV_per_atom": 0, "magnetic_order": "none"}, "notes_on_the_results": {"notes": ["Charges from +4 to −2 were calculated, in a supercell of 96 atoms whose images lie 9.9 Å apart. There, at one mean-value k-point, away from Γ, VASP relaxed 23 defect structures with PBEsol, and then, with r²SCAN, the best at each charge that the defect held. A relaxation stops, often at its first step in the second functional, once it is predicted to gain under 4 meV more in the first or 8 meV in the second, and that gain is counted. One that runs out of steps may have up to 50 meV left. The size correction (after Kumagai and Oba) uses a static permittivity of 26 to 32 by axis. Of three sites it is on the one that is lowest at a charge of 0, by 0.49 and 0.66 eV in PBEsol. Its other charges were started only there, and on another site its levels may differ. Of the four sites that O has, only three were calculated.", "VASP then ran HSE06 on five of the defect's structures and on the perfect cell, with the atoms held. Those are the states that were stable in r²SCAN or might become so, and the hybrid hasn't tested any other charge. The valence-band top is the perfect cell's highest level, moved by r²SCAN's step from its k-point to the true top, and the gap of 4.4 eV is HSE06's by our DFT code.", "As the Fermi level rises through the gap, the defect's charge goes from +4 to +2, then 0. (+4/+2) lies 2.37 eV above the valence-band top and 2.01 eV below the conduction-band bottom. It takes more than one electron at once (negative U), and there the charge +3 lies 0.36 eV higher. (+2/0) lies 2.77 eV above the valence-band top and 1.60 eV below the conduction-band bottom. It takes more than one electron at once (negative U), and there the charge +1 lies 0.35 eV higher. No negative state was found to be stable in the gap.", "Counting from the valence-band top, the study from r²SCAN's energies, in the same gap, has (+4/+2) at 2.13 eV; (+2/0) at 2.61 eV.", "At a charge of 0, it has 2 Ti at 2.12 to 2.22 Å, where O had 2 Ti at 1.76 to 1.85 Å, and lies 0.4 Å off the site. At a charge of +2, it has 1 O at 1.68 Å, where O had 2 Ti at 1.76 to 1.85 Å (of which 2 Ti are now 2.51 Å away), and lies 1.3 Å off the site. At a charge of +4, it has 2 O at 1.62 to 1.66 Å, where O had 2 Ti at 1.76 to 1.85 Å (of which 2 Ti are now 2.88 to 2.95 Å away), and lies 1.7 Å off the site.", "At a charge of +3, HSE06 leaves a force of 0.7 eV/Å, net of any in the perfect cell, on an atom of a localised state that misses being stable by 0.36 eV, so that state might gain up to some tenths of an eV by relaxing.", "Another form of this crystal is 2 meV per atom lower, so this one may be unstable to a distortion that this supercell can't hold."]}, "run_times": {"this_property": ["Our DFT code, r²SCAN single point (12 atoms, 72 k-points): 7 s on 4 vCPUs (AMD EPYC).", "Our DFT code, HSE06 single point with band energies (12 atoms, 36 k-points, bands at 6 k-points): 52 s on 16 vCPUs (AMD EPYC).", "Our DFT code, r²SCAN single point with band energies (12 atoms, 135 k-points, bands at 4 k-points): 7 s on 4 vCPUs (AMD EPYC).", "Our DFT code, r²SCAN DFPT Γ-point phonons, permittivity and Born charges with their ground state (12 atoms, 72 k-points, further k-points of its own for the field's response): 17 s on 16 vCPUs (AMD EPYC).", "pydefect, finite-size charge corrections, 27 runs: 2 to 4 s each on 4 vCPUs (Intel Xeon), summing to 62 s.", "Its runs, timed or not, include those on the perfect crystal, and the semilocal search for the defect's structures."]}}